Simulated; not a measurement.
{"formula": "CsK2Ag3Bi2", "space_group": "R-3m", "property": "effective masses", "method": {"name": "r²SCAN+rVV10 without spin–orbit coupling or phonons, as the bare bands' conductivity masses, averaged over each edge's carriers at 300 K", "program": "The DFT code and BoltzTraP2 26.3.1", "known_error": "Without spin–orbit coupling, masses in compounds of Tl, Pb, Bi, Po or At can be far off, and in our tests on two lead chalcogenides were about four times the measured ones or more."}, "notes": ["A carrier's mass is the harmonic mean over directions.", "The distance to the next band is the least at one k-point, among the states within 0.1 eV of the edge.", "Spin–orbit coupling on its heavy atoms can change the masses markedly.", "Coordinates of k are in the reciprocal axes of the conventional cell.", "The remaining notes are on the crystal's structure and ground state.", "The gap in r²SCAN+rVV10 is typically 20 to 30% too narrow, by our tests.", "With spin–orbit coupling a gap in r²SCAN+rVV10 is usually too narrow, so it needn't be nearer the real one than the gap without."], "structure": {"cell": {"a": 6.249, "c": 23.286}, "sites": [["Cs", "3a", 0, 0, 0], ["K", "6c", 0, 0, 0.4166], ["Ag", "9d", 0.5, 0, 0.5], ["Bi", "6c", 0, 0, 0.2581]], "relaxed_in": "r²SCAN+rVV10", "starting_structure": "a calculated one from the Open Quantum Materials Database"}, "values": {"electron_mass_mₑ": 0.26, "electron_masses_by_direction_mₑ": {"in the ab plane": 0.19, "along c": 0.71}, "electron_density_of_states_mass_mₑ": 0.28, "effective_density_of_conduction_states_at_300_K_per_cm3": 3.8e+18, "conduction_bottom_at": "zone-boundary point k = (0, 0, 1.5)", "distance_to_the_next_conduction_band_eV": 0.85, "hole_mass_mₑ": 0.58, "hole_masses_by_direction_mₑ": {"in the ab plane": 0.79, "along c": 0.37}, "hole_density_of_states_mass_mₑ": 4.2, "effective_density_of_valence_states_at_300_K_per_cm3": 2.2e+20, "valence_top_at": "near k = (0.14, 0.43, 1)", "distance_to_the_next_valence_band_eV": 0.0}, "ground_state": {"method": "r²SCAN+rVV10", "program": "dft", "energy_above_hull_meV_per_atom": 0, "magnetic_order": "none"}, "run_times": {"this_property": ["r²SCAN+rVV10 single point with band energies, 2 runs (8 atoms, 49 k-points): 8 s (bands at 1 k-point) and 15 s (bands at 28 k-points) on 4 vCPUs (Intel Xeon).", "r²SCAN+rVV10 single point with band energies, 5 runs (8 atoms, 49 k-points): from 15 s (bands at 320 k-points) to 20 s (bands at 259 k-points) on 16 vCPUs (Intel Xeon), summing to 89 s.", "BoltzTraP2, band interpolation and Boltzmann transport (8 atoms, 6 bands, 685 irreducible k-points): 14 s on 4 vCPUs (AMD EPYC).", "Together these used 26 vCPU-minutes."]}}